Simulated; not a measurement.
{"formula": "U2CuSb4", "space_group": "P-4m2", "property": "relaxed structure and formation energy", "method": {"name": "r²SCAN", "program": "dft", "known_error": "On compounds of Pa to Cm in our tests, with or without rVV10, it missed over 50 measured formation enthalpies by 0.07 to 0.08 eV per atom and 147 volumes by 2.2% on average. Its competing phases and elements may have used any of our builds. Put on one zero, their energies agreed within 0.13 meV per atom in nine of ten, but about one magnetic run in fifty ended in another state."}, "notes": ["A learned potential took the relaxation's first steps, and DFT finished it. No distortion of lower symmetry was looked for, except any that an order of spins or orbitals brings, so the crystal may be unstable against one.", "The values with spin–orbit coupling rest on a further run, with no atom moved and the spins started along c. All the others leave it out. With Pa to Cm we haven't tested the coupling's effect on the formation energy against measurement, and it can differ much between functionals and between programs.", "The hull is built from a list of measured and predicted phases of these elements, in the same method. Most of those were relaxed by a learned potential and then loosely by DFT, which in a few left the potential's cell as it was.", "In our tests the cohesive energies of 22 transition metals missed by 0.4 eV per atom on average, and a compound carries its elements' errors in proportion.", "In our tests the cohesive energies of Th to Cm missed by up to 1 eV per atom.", "The states at the Fermi level are averaged over about 0.1 eV.", "A label such as Sb1 counts that element's sites, in the structure's order.", "The formation energy is relative to α-U, fcc Cu and rhombohedral Sb.", "Our list of phases has no other structure of this formula, so none was compared.", "A partly filled 5f shell has several states in r²SCAN, and a calculation can end in one that is up to 0.1 eV per atom above the lowest, with another gap and another ranking of the magnetic orders. In our tests, r²SCAN's volumes for metals with moments on uranium ran from 4% too small to 7% too large.", "The moments on uranium are the spins alone, without the orbital moment, which opposes the spin and is usually as large or larger. The real moments on uranium, and their order, may be quite different, and in many such metals they vanish.", "Uranium has no stable isotope, so this crystal is radioactive.", "DFT can miss strong correlation in the 5f bands of uranium, so the real states at the Fermi level may be quite different.", "r²SCAN can give a metal moments that are too large, or that the real one lacks, and can choose the wrong order."], "structure": {"cell": {"a": 4.357, "c": 9.467}, "sites": [["U", "2g", 0, 0.5, 0.2387], ["Cu", "1a", 0, 0, 0], ["Sb", "1c", 0.5, 0.5, 0.5], ["Sb", "1d", 0, 0, 0.5], ["Sb", "2g", 0, 0.5, 0.8546]], "relaxed_in": "r²SCAN", "before_relaxation": {"source": "a calculated one from the Alexandria database", "space_group": "P-4m2", "cell": {"a": 4.343, "c": 9.257}, "sites": [["U", "2g", 0, 0.5, 0.2363], ["Cu", "1a", 0, 0, 0], ["Sb", "1c", 0.5, 0.5, 0.5], ["Sb", "1d", 0, 0, 0.5], ["Sb", "2g", 0, 0.5, 0.844]]}}, "values": {"formation_energy_eV_per_atom": -0.534, "energy_above_hull_meV_per_atom": 0, "cohesive_energy_eV_per_atom": 4.11, "band_gap_eV": 0.0, "states_at_fermi_level_per_eV_per_atom": 0.56, "unenhanced_sommerfeld_coefficient_mJ_per_K2_per_mol_of_atoms": 1.32, "density_g_per_cm3": 9.49, "volume_Å3_per_atom": 25.68, "magnetic_order": "antiferromagnetic", "kind_of_order_is_decided_in_this_method": true, "net_moment_μB_per_formula_unit": 0.0, "formation_energy_with_spin_orbit_eV_per_atom": -0.528, "band_gap_with_spin_orbit_eV": 0.0, "states_at_fermi_level_with_spin_orbit_per_eV_per_atom": 0.6, "dimensions_of_bonding": 3, "is_polar": false, "nearest_neighbours_Å": {"Cu–Sb": 2.58, "Sb–Sb": 3.08, "U–Cu": 3.14}, "neighbours": {"U": "2 Cu at 3.14 Å and 9 Sb (4 at 3.20, 4 at 3.30 and 1 at 3.64 Å)", "Cu": "4 Sb at 2.58 Å and 4 U at 3.14 Å", "Sb1": "4 Sb at 3.08 Å and 4 U at 3.30 Å", "Sb2": "4 Sb at 3.08 Å and 4 U at 3.30 Å", "Sb3": "2 Cu at 2.58 Å (115° apart) and 5 U (4 at 3.20 and 1 at 3.64 Å)"}, "lowest_mixture_of_other_formulas": [{"formula": "U4Cu3Sb8", "space_group": "Pm", "share_of_atoms": 0.714, "formation_energy_eV_per_atom": -0.486, "structure_is_from": "Alexandria"}, {"formula": "USb2", "space_group": "P4/nmm", "share_of_atoms": 0.286, "formation_energy_eV_per_atom": -0.552, "structure_is_from": "the Materials Project"}], "energy_above_that_mixture_meV_per_atom": -29}, "notes_on_the_results": {"notes": ["The relaxed crystal is itself among the listed phases, one from Alexandria."]}, "run_times": {"relaxation_and_ground_state": ["The learned potential PET-OMat, first guess at the structure, which DFT may not use (7 atoms): 9 s on 4 vCPUs (Intel Xeon).", "r²SCAN single point, 9 runs (spin-polarised): from 42 s (7 atoms, 64 k-points) to 6.9 min (28 atoms, 48 k-points, light settings) on 4 vCPUs, summing to 22 min.", "r²SCAN single point, 2 runs (28 atoms, spin-polarised): 4.9 min (128 k-points) and 6.7 min (48 k-points, light settings) on 16 vCPUs (Intel Xeon).", "r²SCAN relaxation, 3 runs (spin-polarised): from 3.0 min (7 atoms, 216 k-points, 7 steps) to 8.9 min (28 atoms, 54 k-points, 4 steps) on 4 vCPUs, summing to 20 min.", "r²SCAN relaxation, 2 runs (spin-polarised, 4 steps): 13 min (14 atoms, 100 k-points) and 14 min (28 atoms, 128 k-points) on 16 vCPUs (Intel Xeon).", "r²SCAN single point, 3 runs: from 13 s (7 atoms, 192 k-points, light settings) to 8.3 min (14 atoms, 256 k-points, spin-polarised) on 4 vCPUs (Intel Xeon), summing to 11 min.", "r²SCAN relaxation, with its SCF unconverged (14 atoms, 100 k-points, spin-polarised): 5.0 min on 4 vCPUs (AMD EPYC 9R45).", "r²SCAN single point with band energies (28 atoms, 128 k-points, bands at 42 k-points, spin-polarised): 16 min on 16 vCPUs (Intel Xeon).", "r²SCAN single point with density of states (28 atoms, 32 k-points, 256-point k-mesh for the density of states, spin-polarised): 6.0 min on 4 vCPUs (AMD EPYC 9R45).", "r²SCAN+SOC single point with density of states (28 atoms, 32 k-points, 256-point k-mesh for the density of states): 2.5 min on 16 vCPUs (AMD EPYC).", "Together these used 20 vCPU-hours."]}}